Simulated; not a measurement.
{"formula": "BaAgCuCl5", "space_group": "C2/c", "property": "orbital make-up of the electronic states", "method": {"name": "r²SCAN+U+rVV10 (U = 3 eV on Cu), with Löwdin's projections of the states", "program": "our DFT code", "known_error": "In our tests on eleven compounds of Cr to Ni, VASP's U, which acts on other orbitals than our DFT code's, gave the d states 1 to 9 points more of the valence edge, in one made the lowest empty state another band's, and moved the d states' centre up by up to 0.4 eV and the anion's p down by up to 0.6 in the five where those were compared, while another choice of orbitals often changes a share by 10 to 60% of itself."}, "notes": ["Our DFT code projects the states on free atoms' orbitals, made orthogonal by Löwdin's method, and our own script averages over energy, so counts and shares are approximate.", "A shell's centre is the mean energy of the middle 80% of its filled states, over all its element's atoms, and its marks are the means around their 10% and 90% points. Its count includes its share of the bonds, so a formally empty shell has one too.", "Energies are from the Fermi level, and states are counted down to −12 eV, or −17 for Ba 5p and Cl 3p. A shell may have gaps between its marks, so its centre is a mean and needn't be a level. Weight in a distant band can pull a mark far out, and the centre too.", "The U lowers the filled states of the shell that it acts on and raises the empty ones, so these figures depend on its size.", "Densities of states are of both spins, and are converged to about 5%, except beside narrow peaks and in dips. Those at the Fermi level are averaged over about 0.1 eV, so beside a steep edge they take in its tail.", "The rest of the states lies in shells that aren't named, such as most elements' outer s, or in no orbital, as between the atoms. Most metals' empty p shells aren't projected on, so their neighbours' counts and shares take in part of that weight.", "The empty d shell of Ba is projected on for the shares, and not for the counts.", "The d shell of Ba is wide enough to take in part of the neighbours' states, so its weight at the Fermi level can be too high.", "These states are calculated without spin–orbit coupling, which would split Ba 5p.", "The remaining notes are on the crystal's structure and ground state.", "r²SCAN+U+rVV10 can choose the wrong magnetic order, or give one to a crystal that really has none."], "caution": "The crystal's structure or ground state is in some doubt; see the notes after the results.", "structure": {"cell": {"a": 8.162, "b": 12.342, "c": 8.791, "beta": 111.2}, "sites": [["Ag", "4a", 0, 0, 0], ["Ba", "4e", 0, 0.341, 0.25], ["Cu", "4e", 0, 0.6635, 0.25], ["Cl", "4e", 0, 0.0882, 0.25], ["Cl", "8f", 0.1009, 0.2219, 0.6029], ["Cl", "8f", 0.1688, 0.4471, 0.9531]], "relaxed_in": "r²SCAN+U+rVV10 (U = 3 eV on Cu)", "starting_structure": "a calculated one from the Alexandria database"}, "values": {"filled_shells": {"Ag 4d": {"electrons_per_atom": 9.7, "centre_eV": -2.81, "lower_mark_eV": -4.5, "upper_mark_eV": -1.1}, "Ba 5p": {"electrons_per_atom": 6.0, "centre_eV": -12.26, "lower_mark_eV": -12.5, "upper_mark_eV": -12.2}, "Cu 3d": {"electrons_per_atom": 9.5, "centre_eV": -3.11, "lower_mark_eV": -4.6, "upper_mark_eV": -1.3}, "Cl 3p": {"electrons_per_atom": 5.6, "centre_eV": -3.04, "lower_mark_eV": -4.8, "upper_mark_eV": -1.3}}, "states_at_the_fermi_level_per_eV_per_atom": 0.26, "mean_states_per_eV_per_atom_in_ranges_from_the_fermi_level": {"−1.5 to 0 eV": 0.56, "−0.3 to 0 eV": 0.29, "0 to 0.3 eV": 0.41, "0 to 1.5 eV": 0.083}, "shares_at_the_fermi_level_percent": {"Cl 3p": 44, "Cu 3d": 33, "Ag 4d": 19, "Ba 5d": 1, "the rest": 3}, "states_at_the_fermi_level_per_eV_per_atom_of_its_element": {"Ag 4d": 0.38, "Ba 5d": 0.015, "Cu 3d": 0.67, "Cl 3p": 0.18}}, "ground_state": {"method": "r²SCAN+U+rVV10", "program": "our DFT code", "energy_above_hull_meV_per_atom": 64, "magnetic_order": "antiferromagnetic", "kind_of_order_is_decided_in_this_method": false}, "notes_on_the_results": {"notes": ["Within 1.5 eV of the Fermi level the density of states, per eV and atom and averaged over about 0.1 eV, is highest (1.51) at −1.40 eV. Within 1.5 eV of the Fermi level it is lowest (0.000) at the upper end of that range.", "The remaining notes are on the crystal's structure and ground state.", "The magnetic order is undecided, since the lowest states are too close to rank with confidence.", "The electrons with a U may settle in several states, and this is the lowest that a search found in this cell.", "The crystal comes out as a metal with its U, which suits insulators: a U favours moments, and an order of charges or orbitals that would open a gap can be missed."]}, "run_times": {"this_property": ["Our DFT code, r²SCAN+U+rVV10 single point with density of states, 2 runs (16 atoms, 180 k-points, 800-point k-mesh for the density of states, spin-polarised): 8.9 to 13 min each on 16 vCPUs (Intel Xeon).", "Of these, the runs added for the analysis of the shells (methods run: r²SCAN+U+rVV10) used 3.5 vCPU-hours.", "Of these, the runs added for the analysis of the Fermi level (methods run: r²SCAN+U+rVV10) used 2.4 vCPU-hours.", "A calculation may also rest on runs that weren't added for it."]}}